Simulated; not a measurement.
{"formula": "TiFe6Si6", "space_group": "P6/mmm", "property": "relaxed structure and formation energy", "method": {"name": "r²SCAN", "program": "dft", "known_error": "On magnetic metals in our tests, it missed measured formation enthalpies by 0.08 eV per atom and volumes by 2% on average. Its competing phases and elements may have used any of our builds. Put on one zero, their energies agreed within 0.13 meV per atom in nine of ten, but about one magnetic run in fifty ended in another state."}, "notes": ["A learned potential took the relaxation's first steps, and DFT finished it. No distortion of lower symmetry was looked for, except any that an order of spins or orbitals brings, so the crystal may be unstable against one.", "The hull is built from a list of measured and predicted phases of these elements, in the same method. Most of those were relaxed by a learned potential and then loosely by DFT, which in a few left the potential's cell as it was.", "In our tests the cohesive energies of 22 transition metals missed by 0.4 eV per atom on average, and a compound carries its elements' errors in proportion.", "The states at the Fermi level are averaged over about 0.1 eV.", "A label such as Si1 counts that element's sites, in the structure's order.", "The formation energy is relative to ω-Ti (lower in r²SCAN than its usual form), ferromagnetic bcc Fe and diamond Si.", "Our list of phases has no other structure of this formula, so none was compared.", "r²SCAN puts the magnetic metals Cr, Fe and Co too low in energy beside many of their compounds, so one that has been made can seem unstable, most of all where that element is among its competing phases. In our tests, the formation energies of CoSb, Co₂P, Zr₂Co, HfCo₂, FeGe, FeSi and Cr₃Si lay about 0.1 to 0.2 eV per atom above measured ones, but those of Pt's alloys with Cr or Fe (CrPt₃, FePt, FePt₃ and Fe₃Pt) lay about as far below.", "r²SCAN can give a metal moments that are too large, or that the real one lacks, and can choose the wrong order."], "caution": "Some of these results are doubtful; see the notes after them.", "values": {"formation_energy_eV_per_atom": -0.348, "energy_above_hull_meV_per_atom": 18, "cohesive_energy_eV_per_atom": 5.02, "band_gap_eV": 0.0, "states_at_fermi_level_per_eV_per_atom": 0.28, "unenhanced_sommerfeld_coefficient_mJ_per_K2_per_mol_of_atoms": 0.66, "density_g_per_cm3": 5.76, "volume_Å3_per_atom": 12.24, "magnetic_order": "ferrimagnetic", "kind_of_order_is_decided_in_this_method": false, "net_moment_μB_per_formula_unit": 0.31, "dimensions_of_bonding": 3, "is_polar": false, "nearest_neighbours_Å": {"Fe–Si": 2.4, "Si–Si": 2.46, "Ti–Si": 2.66}, "neighbours": {"Ti": "8 Si (2 at 2.66 and 6 at 2.80 Å) and 12 Fe at 3.11 Å", "Fe": "6 Si (4 at 2.40 and 2 at 2.53 Å), 4 Fe at 2.43 Å and 2 Ti at 3.11 Å [distorted icosahedron]", "Si1": "6 Fe at 2.40 Å, 3 Ti at 2.80 Å and 3 Si at 2.80 Å", "Si2": "6 Fe at 2.40 Å and 3 Si at 2.80 Å", "Si3": "1 Si at 2.46 Å, 6 Fe at 2.53 Å and 1 Ti at 2.66 Å"}, "lowest_mixture_of_other_formulas": [{"formula": "FeSi", "space_group": "P2_13", "share_of_atoms": 0.615, "formation_energy_eV_per_atom": -0.276, "structure_is_from": "the Materials Project"}, {"formula": "TiFe2Si2", "space_group": "Pbcm", "share_of_atoms": 0.385, "formation_energy_eV_per_atom": -0.51, "structure_is_by_analogy": true}], "energy_above_that_mixture_meV_per_atom": 18}, "structure": {"cell": {"a": 4.856, "c": 7.79}, "sites": [["Ti", "1a", 0, 0, 0], ["Fe", "6i", 0.5, 0, 0.2501], ["Si", "2c", "1/3", "2/3", 0], ["Si", "2d", "1/3", "2/3", 0.5], ["Si", "2e", 0, 0, 0.3419]], "relaxed_in": "r²SCAN", "before_relaxation": {"source": "a guess, made by putting other elements into a known structure and scaling its cell", "space_group": "P6/mmm", "cell": {"a": 4.865, "c": 7.793}, "sites": [["Ti", "1a", 0, 0, 0], ["Fe", "6i", 0.5, 0, 0.2484], ["Si", "2c", "1/3", "2/3", 0], ["Si", "2d", "1/3", "2/3", 0.5], ["Si", "2e", 0, 0, 0.3371]]}}, "notes_on_the_results": {"notes": ["The relaxed crystal is itself among the listed phases, one built by analogy.", "The magnetic order is undecided, since the lowest states are too close to rank with confidence.", "In its magnetic order, a distortion shifts atoms by up to 0.03 Å, which is averaged out in the structure that is given."]}, "run_times": {"relaxation_and_ground_state": ["The learned potential PET-OMat, first guess at the structure, which DFT may not use (13 atoms): 10 s on 4 vCPUs (Intel Xeon).", "r²SCAN single point, 10 runs (13 atoms): from 6 s (320 k-points, light settings) to 32 s (320 k-points, spin-polarised, light settings) on 4 vCPUs, summing to 3.1 min.", "r²SCAN single point, 17 runs (spin-polarised): from 6 s (26 atoms, 192 k-points, light settings) to 43 s (26 atoms, 160 k-points, light settings) on 16 vCPUs, summing to 5.8 min.", "r²SCAN relaxation, 4 runs (spin-polarised): from 14 s (13 atoms, 320 k-points, 6 steps) to 2.9 min (26 atoms, 192 k-points, 10 steps) on 16 vCPUs (Intel Xeon), summing to 4.0 min.", "r²SCAN single point with band energies (13 atoms, 700 k-points, bands at 138 k-points, spin-polarised): 37 s on 16 vCPUs (Intel Xeon).", "Together these used 3.0 vCPU-hours."]}}